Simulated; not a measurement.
{"formula": "Hf4GaBi", "space_group": "I422", "property": "optical response and colour of a metal", "method": {"name": "r²SCAN", "program": "dft", "known_error": "In our tests on 21 metals, its reflectance near 633 nm missed the measured one by 4 percentage points in the median, but by 19 to 28 in copper, TiN and AuAl₂, and in an earlier test by 38 in VN."}, "notes": ["The spectrum is that of independent particles, without local fields or spin–orbit coupling. The free electrons' damping isn't calculated, but taken as 0.1 eV. The transitions between bands are smeared by 0.1 eV, and their lifetimes, which would smooth peaks and dips, are left out.", "A reflectance is a flat surface's at normal incidence, and the colour is that of its mirror reflection in daylight. They and ε are means over polarisations. The film is free-standing and has that mean ε, and the sunlight is AM1.5G. The sphere is far smaller than the wavelength, and a value for a range is a mean over photon energy.", "The lowest plasmon is taken as the first energy at which ε₁ rises through zero with an ε₂ under 2, or under 5 if that zero is sharp. The strongest peak of energy loss can lie far higher. Over 8 eV ε₁ often grazes zero, so the plasmon can be many eV wide, and another zero could have counted. Its energy hasn't been tested against measurement."], "structure": {"cell": {"a": 6.83, "c": 5.484}, "sites": [["Hf", "8j", 0.3499, 0.8499, 0.25], ["Ga", "2a", 0, 0, 0], ["Bi", "2b", 0, 0, 0.5]], "relaxed_in": "r²SCAN", "starting_structure": "a calculated one from the Open Quantum Materials Database"}, "values": {"unscreened_plasma_energy_of_free_electrons_eV": 3.2, "least_unscreened_plasma_energy_over_polarisations_eV": 2.56, "polarisation_of_plasmon_and_onset": "along c", "lowest_plasmon_eV": 15.45, "interband_onset_eV": null, "reflectance_percent": {"450 nm": 47, "550 nm": 45, "633 nm": 46, "650 nm": 47}, "permittivity_at_633_nm": {"ε1": 6.2, "ε2": 16}, "interband_ε2": {"0.5 eV": 37, "0.75 eV": 28, "1 eV": 24, "1.25 eV": 22, "1.5 eV": 20, "2 eV": 15, "3 eV": 16, "5 eV": 10}, "colour_CIELAB": {"L*": 73, "a*": 1, "b*": -1, "C*": 2}, "sunlight_absorbed_by_an_opaque_piece_percent": 48, "daylight_through_a_10_nm_film_percent": 27, "width_of_hyperbolic_range_eV": 0.0, "absorption_of_a_small_sphere_in_water_um2_per_um3": {"400 to 700 nm": 13, "700 to 1350 nm": 5.4}, "mean_interband_ε2_from_800_to_2500_nm": 25}, "ground_state": {"method": "r²SCAN", "program": "dft", "energy_above_hull_meV_per_atom": 68, "magnetic_order": "none"}, "notes_on_the_results": {"notes": ["The free electrons' plasma energy is 3.20 eV (2.6 across c and 4.2 along c). The plasmon is given for light polarised along c, where the crystal conducts best. That polarisation's ε₁ first rises through zero at 1.98 eV, but with an ε₂ of 12 that is too damped to count as a plasmon. The lowest zero that is sharp, or has little loss, is the plasmon at 15.45 eV.", "Up to 8 eV, the mean ε₂ of the transitions between bands has a local peak of 13 at 6.1 eV. For light polarised along c, the ε₂ of the transitions between bands is already over 1 at 0.3 eV, the lowest energy that is looked at, so no onset is given. A clear window, in which it stays under 1 just above the plasmon, is looked for only where the plasmon lies under 5 eV.", "At 633 nm, by axis, ε is 9.4 + 17i across c and −0.16 + 12i along c.", "The absorption of a small sphere of it in water has no strong, clear peak between 0.5 and 5 eV, but rises to 40 μm² per μm³ by 5 eV. The sphere's plasmon needs ε₁ near −3.5 and a small ε₂.", "From 0.46 eV to 1.97 eV, ε₁ is negative for one polarisation and positive for another, and that is the widest of several such stretches. But to count as hyperbolic it has to be larger in size than ε₂ in both, and no such range is 0.05 eV wide. Within that stretch it comes nearest at 1.04 eV, where ε is 14 + 23i across c and −16 + 26i along c."]}, "run_times": {"this_property": ["r²SCAN single point with independent-particle optics (6 atoms, 8×8×8 k-mesh, 124 bands, k·p interpolation between the k-points): 76 s on 4 vCPUs (Intel Xeon)."]}}